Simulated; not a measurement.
{"formula": "Zn7Ga5", "space_group": "C2/m", "property": "relaxed structure and formation energy", "method": {"name": "r²SCAN", "program": "dft", "known_error": "On alloys and other crystals with few anions or none in our tests, it missed measured formation enthalpies by 0.05 eV per atom and volumes by 1.5% on average. Its competing phases and elements may have used any of our builds. Put on one zero, their energies agreed within 0.13 meV per atom in nine of ten, but about one magnetic run in fifty ended in another state."}, "notes": ["The hull is built from a list of measured and predicted phases of these elements, in the same method. Most of those were relaxed by a learned potential and then loosely by DFT, which in a few left the potential's cell as it was.", "The states at the Fermi level are averaged over about 0.1 eV.", "A label such as Zn1 counts that element's sites, in the structure's order.", "The formation energy is relative to hcp Zn and α-Ga.", "Our list of phases has no other structure of this formula, so none was compared."], "values": {"formation_energy_eV_per_atom": 0.094, "energy_above_hull_meV_per_atom": 94, "cohesive_energy_eV_per_atom": 1.95, "band_gap_eV": 0.0, "states_at_fermi_level_per_eV_per_atom": 0.27, "unenhanced_sommerfeld_coefficient_mJ_per_K2_per_mol_of_atoms": 0.64, "density_g_per_cm3": 7.03, "volume_Å3_per_atom": 15.87, "magnetic_order": "none", "dimensions_of_bonding": 3, "is_polar": false, "nearest_neighbours_Å": {"Zn–Zn": 2.63, "Zn–Ga": 2.65}, "neighbours": {"Zn1": "6 Ga (4 at 2.65 and 2 at 2.74 Å) and 6 Zn (2 at 2.97 and 4 at 3.04 Å) [cuboctahedron]", "Zn2": "5 Zn (2 at 2.65, 1 at 2.70 and 2 at 2.97 Å) and 7 Ga at 2.67 to 2.99 Å [anticuboctahedron]", "Zn3": "7 Zn at 2.63 to 3.00 Å and 5 Ga (2 at 2.68, 1 at 2.71 and 2 at 2.94 Å) [cuboctahedron]", "Zn4": "8 Zn (2 at 2.65 and 6 at 2.97 to 3.04 Å) and 4 Ga (2 at 2.66, 1 at 2.67 and 1 at 2.70 Å) [anticuboctahedron]", "Ga1": "10 Zn (4 at 2.68, 2 at 2.70 and 4 at 2.98 Å) and 2 Ga at 2.97 Å [cuboctahedron]", "Ga2": "8 Zn at 2.66 to 2.94 Å and 4 Ga (2 at 2.97 and 2 at 3.08 Å) [anticuboctahedron]", "Ga3": "6 Zn at 2.65 to 2.99 Å and 6 Ga (2 at 2.69, 2 at 2.97 and 2 at 3.08 Å) [cuboctahedron]"}, "lowest_mixture_of_other_formulas": [{"formula": "Zn", "share_of_atoms": 0.583}, {"formula": "Ga", "share_of_atoms": 0.417}], "energy_above_that_mixture_meV_per_atom": 94}, "structure": {"cell": {"a": 13.249, "b": 2.967, "c": 10.688, "beta": 114.95}, "sites": [["Zn", "2a", 0, 0, 0], ["Zn", "4i", 0.1558, 0, 0.7476], ["Zn", "4i", 0.1689, 0, 0.5027], ["Zn", "4i", 0.4902, 0, 0.7469], ["Ga", "2d", 0, 0.5, 0.5], ["Ga", "4i", 0.1769, 0, 0.2538], ["Ga", "4i", 0.3367, 0, 0.0056]], "relaxed_in": "r²SCAN", "before_relaxation": {"source": "a calculated one from the Alexandria database", "space_group": "C2/m", "cell": {"a": 13.592, "b": 3.182, "c": 10.249, "beta": 115.04}, "sites": [["Zn", "2a", 0, 0, 0], ["Zn", "4i", 0.1476, 0, 0.7476], ["Zn", "4i", 0.1672, 0, 0.5003], ["Zn", "4i", 0.4824, 0, 0.7503], ["Ga", "2d", 0, 0.5, 0.5], ["Ga", "4i", 0.1849, 0, 0.2514], ["Ga", "4i", 0.336, 0, 0.0046]]}}, "notes_on_the_results": {"notes": ["DFT reaches this structure both by itself and after a learned potential has taken the relaxation's first steps. No distortion of lower symmetry was looked for, except any that an order of spins or orbitals brings, so the crystal may be unstable against one.", "No lower state came from starting with parallel spins."]}, "run_times": {"relaxation_and_ground_state": ["The learned potential PET-MAD, first guess at the structure, which DFT may not use (12 atoms): 13 s on 4 vCPUs (AMD EPYC).", "r²SCAN single point, 3 runs (12 atoms): from 14 s (225 k-points, light settings) to 21 s (54 k-points, spin-polarised) on 4 vCPUs (AMD EPYC), summing to 56 s.", "r²SCAN single point, 3 runs (12 atoms): from 10 s (225 k-points, spin-polarised, light settings) to 11 s (480 k-points) on 16 vCPUs (AMD EPYC), summing to 32 s.", "r²SCAN relaxation, 5 runs (12 atoms): from 9 s (80 k-points, 5 steps) to 38 s (480 k-points, 10 steps) on 16 vCPUs (AMD EPYC), summing to 94 s.", "r²SCAN single point with band energies (12 atoms, 240 k-points, bands at 356 k-points): 21 s on 16 vCPUs (AMD EPYC).", "Together these used 44 vCPU-minutes."]}}